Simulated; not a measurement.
{"title": "On InF₃(01-12), one In atom takes 2 NMe₃", "sort": "ligand addition", "process": "A model of a step in thermal atomic layer etching. Materials and reagents are varied systematically, so this pair needn't be a known or workable etch.", "surface": "InF₃(01-12). The reacting atom is one of the top In atoms, chosen for its low coordination. It starts with 6 F as neighbours, of which no F is terminal.", "notation": "Each energy is that of its equation's right side less the left, so it's negative where energy is released. What isn't in square brackets is a gas. NMe₃ is trimethylamine.", "series": [{"series": "On fluorides and fluorinated surfaces, a metal atom takes 2 NMe₃", "what_changes": "the surface", "here": "InF₃(01-12)"}, {"series": "On InF₃(01-12), one In atom takes 2 of a neutral base", "what_changes": "the ligand", "here": "NMe₃"}, {"series": "On InF₃(01-12), one In atom takes one NMe₃ after another", "what_changes": "their number", "here": 2}], "method": {"slab": "The slab was cut from the crystal, at r²SCAN+rVV10's lattice, as a stoichiometric and nonpolar one whose ending the learned potential PET-MAD chose. Both its sides were relaxed in r²SCAN+rVV10 before its lowest atoms were held. As it relaxed, the face rebuilt itself, so that its top octahedra share edges in pairs, and none has a terminal F. For this record DFT relaxed all but the 24 held atoms of the slab's 96 (In₂₄F₇₂), in a periodic cell of 11.46 by 11.74 Å at 61° (1.17 nm²) that is 30 Å high.", "dft": "Plane-wave PAW DFT in our DFT code, with a cutoff of 570 eV (around which the plane waves fade out), the Γ point alone, Gaussian smearing of 0.02 eV and a dipole correction. Each gas is one molecule in a box, at the same cutoff. Structures were converged on r²SCAN+rVV10's own forces, to 0.03 eV/Å unless a doubt says otherwise, by our optimiser, in which a learned potential only chooses the next point. Each energy is then a single point with a search for lower electronic states, magnetic ones included. The values in HSE06-D3(BJ), rev-vdW-DF2, RPBE and ωB97M-V are such single points on r²SCAN+rVV10's structures, and not those methods' own minima or saddles. RPBE has no dispersion term, so can put a state that dispersion binds, as it does a large adsorbed molecule, far too high.", "search": "Each changed surface was searched with the potential PET-MAD-S 1.6, learned from r²SCAN without spin, with D3(BJ) added, in 240 to 576 relaxations from random starts, short hot dynamics, ligands placed anew and hops of anions. Only forms in which every ligand is whole and bonded to the reacting atom, and no other metal atom has moved by over 1.6 Å, were counted. Those counts include a deeper search, from new starts and with more moves of anions, for the surface with 2 NMe₃ on its In atom and the surface without its In atom and 3 F. The vacancy was also searched without the limit on moves, which found nothing over 0.1 eV below the given form. More starts were then made from these states' forms and their relatives' (with other ligands, or more or fewer, on this slab or a like one), and most were first relaxed and ranked with a second learned potential. Such a start led DFT to the given form of [the surface without its In atom and 3 F]. This record's counts and times leave out that ranking, and the starts that weren't kept. Molecules' shapes and spins were searched with the learned potential OrbMol-v2. DFT relaxed the lowest one or few of each, and its own lowest is given. A lower form may exist.", "crystal": "The bulk crystal is InF₃ in the space group R-3c, relaxed in r²SCAN+rVV10, with a 5×5×5 mesh of k-points."}, "known_errors": ["This sort of step hasn't been checked against measurements on surfaces.", "A search with twice the effort and another seed led DFT to a form of one of the changed surfaces over 0.1 eV lower in 11 of 46 repeated cases (by up to 1.33 eV). Those repeats were made without any deeper search. On halides, slabs with 1.5 to 2.1 times the atoms changed 12 cases' energies by 0.076 eV on average (2.1% of their mean size), and by at most 0.22. VASP, on the same structures and where it found the same total moments, changed 26 cases' energies by 0.035 eV on average (1.3% of their mean size), and by at most 0.18. A finer k-mesh changed 24 cases' energies by 0.007 eV on average (0.2% of their mean size), and by at most 0.08.", "With two or more ligands on the atom, one search alone can miss a far lower form. ", "Molecules and crystals passed our check of the changes between like cases, against measured or tabulated enthalpies, which include the vibrations that these energies lack. r²SCAN+rVV10's mean errors, with their shares of the enthalpies' mean size, were 0.17 eV (5%) for 19 sublimations of halides, 0.10 eV (9%) for 13 gaseous dimers and adducts, 0.31 eV (33%) for 9 gas reactions that each exchange two to four F for Cl (half of it from InF₃ alone) and 0.33 eV (35%) for 4 reactions that form gaseous acetylacetonates. In the first two groups its values mostly lie above the enthalpies. On r²SCAN+rVV10's structures the four shares were 4, 8, 50 and 52% in HSE06-D3(BJ); 11, 10, 39 and 46% in rev-vdW-DF2; 43, 42, 41 and 53% in RPBE; 4, 5, 35 and 24% in ωB97M-V.", "Energies are electronic ones, extrapolated to no smearing, with no zero-point, thermal or entropy terms and no spin–orbit coupling. They hold for this slab and coverage, and the slab's size wasn't varied for this case.", "These are differences between minima. No barrier was calculated, nor any decomposition of the ligands, and each gas is the one written molecule, though some would condense or form larger ones."], "values": [{"quantity": "energy to take up the last ligand", "definition": "[the surface with 1 NMe₃ on its In atom] + NMe₃ → [the surface with 2 NMe₃ on its In atom]", "eV": {"r²SCAN+rVV10": 0.2, "HSE06-D3(BJ)": 0.45, "rev-vdW-DF2": 0.34, "RPBE": 1.04, "ωB97M-V": 0.2}, "agreement": "The 4 methods with dispersion agree on the sign, and span 0.25 eV, or 125% of r²SCAN+rVV10's value. RPBE, without dispersion, has the same sign as r²SCAN+rVV10."}, {"quantity": "energy for the atom to leave with its ligands", "definition": "[the surface with 2 NMe₃ on its In atom] → [the surface without its In atom and 3 F] + InF₃(NMe₃)₂", "eV": {"r²SCAN+rVV10": 2.66, "HSE06-D3(BJ)": 2.2, "rev-vdW-DF2": 1.82, "RPBE": -0.2, "ωB97M-V": 2.55}, "agreement": "The 4 methods with dispersion agree on the sign, and span 0.84 eV, or 32% of r²SCAN+rVV10's value. RPBE, without dispersion, has the opposite sign to r²SCAN+rVV10."}, {"quantity": "energy for the atom to leave as its plain halide", "definition": "[the starting surface] → [the surface without its In atom and 3 F] + InF₃", "eV": {"r²SCAN+rVV10": 4.86, "HSE06-D3(BJ)": 4.41, "rev-vdW-DF2": 3.85, "RPBE": 2.49, "ωB97M-V": 4.68}, "agreement": "The 4 methods with dispersion agree on the sign, and span 1.01 eV, or 21% of r²SCAN+rVV10's value. RPBE, without dispersion, has the same sign as r²SCAN+rVV10."}, {"quantity": "energy of the whole removal from this site", "definition": "[the starting surface] + 2 NMe₃ → [the surface without its In atom and 3 F] + InF₃(NMe₃)₂", "eV": {"r²SCAN+rVV10": 1.62, "HSE06-D3(BJ)": 1.49, "rev-vdW-DF2": 1.02, "RPBE": 0.59, "ωB97M-V": 1.54}, "agreement": "The 4 methods with dispersion agree on the sign, and span 0.60 eV, or 37% of r²SCAN+rVV10's value. RPBE, without dispersion, has the same sign as r²SCAN+rVV10."}, {"quantity": "energy of the whole removal from the bulk crystal", "definition": "[one In atom's share of the bulk crystal] + 2 NMe₃ → InF₃(NMe₃)₂", "eV": {"r²SCAN+rVV10": 0.43, "HSE06-D3(BJ)": 0.41, "rev-vdW-DF2": 0.11, "RPBE": 0.05, "ωB97M-V": 0.38}, "agreement": "The 4 methods with dispersion agree on the sign, and span 0.32 eV, or 74% of r²SCAN+rVV10's value. RPBE, without dispersion, has the same sign as r²SCAN+rVV10."}], "notes": ["In the search for the surface with 1 NMe₃ on its In atom, the learned potential met a form 0.11 eV below its own lowest, in which a ligand was no longer bonded to the reacting atom, and which DFT didn't calculate. That form was passed over, so the state may be metastable.", "With 1 NMe₃, 1 of the surface's own F has gone to a new site, and that state's energy includes this, on which the methods can differ much.", "In the search for the surface with 2 NMe₃ on its In atom, the learned potential met a form 1.55 eV below its own lowest, in which a ligand was no longer bonded to the reacting atom, and which DFT didn't calculate (DFT met a form 0.15 eV lower in which the surface rebuilt itself). That form was passed over, so the state may be metastable.", "With 2 NMe₃, the In atom has moved 4.3 Å from its site, and is already partly removed."], "states": {"about": "All of these are r²SCAN+rVV10's, unless a key names another method. An atom's number is its place in the cell, and a bonded neighbour is any atom within about 1.3 times the sum of the covalent radii. A slab's gap and edges are those of the whole thin slab at its k-points, surface states and underside included, so they aren't the material's own. Where a molecule has no bound empty level, its LUMO is a state of its box. The dipole is the whole cell's, and is positive where its positive end is on top. Numbers differ from state to state. Positions are those of the reacting atom, its ligands and their bonded neighbours, or of the atoms around a vacancy, with the vacuum along +z.", "each": [{"state": "the starting surface", "formula": "In₂₄F₇₂", "bonded_neighbours_Å": {"In22": "F41 2.08, F42 2.08, F74 2.09, F86 2.09, F88 2.10, F91 2.13"}, "bonds_that_tie_it_to_the_surface_Å": {"In22": [2.08, 2.08, 2.09, 2.09, 2.1, 2.13]}, "bader_charges_e": {"In22": 2.23}, "gap_eV": {"r²SCAN+rVV10": 4.75, "HSE06-D3(BJ)": 6.19}, "band_edges_from_the_vacuum_eV": {"r²SCAN+rVV10": {"highest_filled": -9.62, "lowest_empty": -4.87}, "HSE06-D3(BJ)": {"highest_filled": -10.73, "lowest_empty": -4.55}}, "dipole_e_Å": -0.01, "positions_Å": "In22 2.01 -0.08 14.93; F41 0.46 1.10 15.64; F42 1.37 0.62 13.08; F74 3.32 1.38 15.64; F86 3.42 -1.03 13.72; F88 0.45 -1.48 14.90; F91 3.22 -1.28 16.20"}, {"state": "the surface with 1 NMe₃ on its In atom", "formula": "In₂₄C₃H₉NF₇₂", "other_starts_relaxed_by_dft_lie_higher_by_eV": [0.01, 0.07, 0.07], "bonded_neighbours_Å": {"In22": "F86 2.04, F41 2.07, F42 2.10, F88 2.11, F74 2.13, N97 2.29"}, "bonds_that_tie_it_to_the_surface_Å": {"In22": [2.04, 2.07, 2.1, 2.11, 2.13]}, "ligands'_bonds_to_metal_atoms_Å": ["NMe₃: N97–In22 2.29"], "rise_from_its_starting_place_Å": 0.23, "bader_charges_e": {"In22": 2.15, "N97": -1.07, "sum over the ligands": 0.22}, "gap_eV": {"r²SCAN+rVV10": 3.58, "HSE06-D3(BJ)": 4.61}, "dipole_e_Å": 0.44}, {"state": "the surface with 2 NMe₃ on its In atom", "formula": "In₂₄C₆H₁₈N₂F₇₂", "other_starts_relaxed_by_dft_lie_higher_by_eV": [0.03, 0.03, 0.08, 0.11], "bonded_neighbours_Å": {"In22": "F83 2.00, F90 2.12, F91 2.12, F41 2.17, N97 2.34, N110 2.35"}, "bonds_that_tie_it_to_the_surface_Å": {"In22": [2.12, 2.12, 2.17]}, "ligands'_bonds_to_metal_atoms_Å": ["NMe₃: N97–In22 2.34", "NMe₃: N110–In22 2.35"], "rise_from_its_starting_place_Å": 2.67, "bader_charges_e": {"In22": 2.06, "N97": -1.06, "N110": -1.06, "sum over the ligands": 0.36}, "gap_eV": {"r²SCAN+rVV10": 2.86, "HSE06-D3(BJ)": 3.88}, "band_edges_from_the_vacuum_eV": {"r²SCAN+rVV10": {"highest_filled": -6.84, "lowest_empty": -3.97}, "HSE06-D3(BJ)": {"highest_filled": -7.55, "lowest_empty": -3.67}}, "dipole_e_Å": 0.52, "positions_Å": "In22 5.32 -0.61 17.60; F41 7.36 -0.82 16.89; F83 5.05 -1.89 19.12; F90 5.08 1.37 16.92; F91 5.05 -2.13 16.15; N97 3.00 -0.61 17.34; C98 2.46 -1.90 17.83; C99 2.58 -0.45 15.93; C100 2.43 0.48 18.14; H101 1.37 -1.90 17.72; H102 2.87 -2.71 17.23; H103 2.75 -2.05 18.86; H104 1.49 -0.47 15.88; H105 2.93 0.51 15.55; H106 2.97 -1.26 15.33; H107 1.34 0.49 18.06; H108 2.82 1.43 17.78; H109 2.70 0.34 19.19; N110 6.53 0.52 19.27; C111 7.45 -0.45 19.90; C112 5.55 0.97 20.27; C113 7.31 1.67 18.78; H114 7.97 0.03 20.74; H115 6.89 -1.31 20.25; H116 8.19 -0.77 19.17; H117 6.06 1.46 21.10; H118 4.87 1.69 19.80; H119 4.99 0.11 20.63; H120 7.89 2.09 19.60; H121 6.64 2.42 18.38; H122 7.98 1.34 17.99"}, {"state": "NMe₃", "formula": "C₃H₉N", "bader_charges_e": {"N1": -1.03}}, {"state": "the surface without its In atom and 3 F", "formula": "In₂₃F₆₉", "other_starts_relaxed_by_dft_lie_higher_by_eV": [0.22, 0.49, 0.71, 0.75], "bonded_neighbours_Å": {"F41": "In21 2.05, In8 2.10", "In21": "F40 1.93, F34 2.05, F41 2.05, F81 2.09, F69 2.09", "F40": "In21 1.93", "F84": "In9 2.07, In23 2.17", "F72": "In20 2.10, In17 2.14", "In23": "F59 2.07, F75 2.09, F68 2.10, F87 2.10, F74 2.15, F84 2.17", "F87": "In23 2.10, In9 2.14", "In9": "F84 2.07, F77 2.09, F82 2.10, F88 2.10, F43 2.10, F87 2.14"}, "gap_eV": {"r²SCAN+rVV10": 3.93, "HSE06-D3(BJ)": 5.39}, "dipole_e_Å": -0.36, "positions_Å": "In9 -5.19 -0.58 14.92; In21 -0.12 1.24 14.42; In23 -7.16 -3.26 14.96; F40 -0.06 1.31 16.34; F41 1.30 0.51 13.12; F72 3.00 3.24 15.85; F84 -6.94 -1.30 14.07; F87 -6.02 -2.05 16.24"}, {"state": "InF₃(NMe₃)₂", "formula": "InC₆H₁₈N₂F₃", "bonded_neighbours_Å": {"In1": "F2 2.00, F3 2.00, F4 2.00, N18 2.28, N5 2.28"}, "bader_charges_e": {"In1": 2.0, "F2": -0.77, "F3": -0.77, "F4": -0.77, "N5": -1.08, "N18": -1.08}, "homo_lumo_gap_eV": {"r²SCAN+rVV10": 5.61, "HSE06-D3(BJ)": 6.57}, "positions_Å": "In1 8.58 9.36 9.69; F2 7.56 7.91 8.76; F3 7.70 10.44 11.13; F4 10.47 9.74 9.17; N5 7.85 10.86 8.13; C6 8.42 12.18 8.46; C7 6.38 10.90 8.17; C8 8.32 10.42 6.81; H9 8.08 12.47 9.46; H10 8.09 12.93 7.73; H11 9.50 12.11 8.45; H12 6.00 11.61 7.43; H13 6.00 9.90 7.95; H14 6.07 11.20 9.17; H15 9.41 10.36 6.82; H16 7.92 9.43 6.60; H17 8.00 11.12 6.03; N18 9.30 7.87 11.25; C19 10.16 8.58 12.21; C20 10.06 6.81 10.56; C21 8.12 7.30 11.92; H22 11.00 9.02 11.67; H23 10.53 7.89 12.98; H24 9.58 9.37 12.68; H25 10.43 6.07 11.28; H26 10.91 7.27 10.04; H27 9.41 6.33 9.83; H28 8.43 6.57 12.68; H29 7.49 6.81 11.18; H30 7.56 8.11 12.39"}, {"state": "InF₃", "formula": "InF₃", "bonded_neighbours_Å": {"In1": "F4 1.92, F3 1.92, F2 1.92"}, "bader_charges_e": {"In1": 2.05, "F4": -0.68}}]}, "run_times": ["r²SCAN+rVV10 relaxation in our DFT code, with the learned potential PET-MAD choosing the steps, 21 runs (92 to 122 atoms): 27 to 374 s each on 16 vCPUs (AMD EPYC, AMD EPYC 9755, Intel Xeon).", "r²SCAN+rVV10 single point in our DFT code, with a search for lower electronic states, 21 runs (92 to 122 atoms): 34 to 241 s each on 16 vCPUs (AMD EPYC, AMD EPYC 9755, Intel Xeon).", "search for low forms with the learned potential PET-MAD and D3(BJ), 7 runs (92 to 122 atoms): 1,394 to 2,732 s each on 16 vCPUs (AMD EPYC, Intel Xeon).", "search for low forms with the learned potential PET-MAD and D3(BJ) (96 atoms): 1,426 s on 32 vCPUs (AMD EPYC).", "rev-vdW-DF2 single point in our DFT code, with a search for lower electronic states, 5 runs (92 to 122 atoms): 29 to 76 s each on 16 vCPUs (AMD EPYC, AMD EPYC 9755, Intel Xeon 6975P-C).", "RPBE single point in our DFT code, with a search for lower electronic states, 5 runs (92 to 122 atoms): 19 to 54 s each on 16 vCPUs (AMD EPYC, AMD EPYC 9755, Intel Xeon, Intel Xeon 6975P-C).", "HSE06-D3(BJ) single point in our DFT code, with a search for lower electronic states, 2 runs (92 to 96 atoms): 15 s each on one H200.", "ωB97M-V single point in our DFT code, with a search for lower electronic states, 2 runs (92 to 96 atoms): 20 to 52 s each on one H200.", "HSE06-D3(BJ) single point in our DFT code, with a search for lower electronic states (109 atoms): 320 s on 16 vCPUs (Intel Xeon).", "ωB97M-V single point in our DFT code, with a search for lower electronic states (109 atoms): 995 s on 16 vCPUs (Intel Xeon 6975P-C).", "HSE06-D3(BJ) single point in our DFT code, with a search for lower electronic states, 2 runs (92 to 122 atoms): 12 to 22 s each on one H100.", "ωB97M-V single point in our DFT code, with a search for lower electronic states, 2 runs (92 to 122 atoms): 25 to 37 s each on one H100.", "search for a molecule's low forms with the learned potential OrbMol-v2, 3 runs (4 to 30 atoms): 15 to 67 s each on 8 vCPUs (AMD EPYC, Intel Xeon).", "r²SCAN+rVV10 relaxation of a molecule in our DFT code, with the learned potential OrbMol-v2 choosing the steps, 3 runs (4 to 30 atoms): 20 to 40 s each on 16 vCPUs (AMD EPYC).", "r²SCAN+rVV10 single point of a molecule in our DFT code, with a search for lower electronic states, 2 runs (4 to 13 atoms): 34 to 40 s each on 8 vCPUs (AMD EPYC).", "rev-vdW-DF2 single point of a molecule in our DFT code, with a search for lower electronic states, 2 runs (4 to 13 atoms): 21 to 22 s each on 8 vCPUs (AMD EPYC).", "RPBE single point of a molecule in our DFT code, with a search for lower electronic states, 2 runs (4 to 13 atoms): 11 s each on 8 vCPUs (AMD EPYC).", "HSE06-D3(BJ) single point of a molecule in our DFT code, with a search for lower electronic states, 2 runs (4 to 13 atoms): 23 to 30 s each on 8 vCPUs (AMD EPYC).", "ωB97M-V single point of a molecule in our DFT code, with a search for lower electronic states, 2 runs (4 to 13 atoms): 58 to 89 s each on 8 vCPUs (AMD EPYC).", "r²SCAN+rVV10 single point of a molecule in our DFT code, with a search for lower electronic states (30 atoms): 192 s on 16 vCPUs (Intel Xeon).", "rev-vdW-DF2 single point of a molecule in our DFT code, with a search for lower electronic states (30 atoms): 29 s on 16 vCPUs (AMD EPYC).", "RPBE single point of a molecule in our DFT code, with a search for lower electronic states (30 atoms): 35 s on 16 vCPUs (AMD EPYC 9755).", "HSE06-D3(BJ) single point of a molecule in our DFT code, with a search for lower electronic states (30 atoms): 11 s on one H100.", "ωB97M-V single point of a molecule in our DFT code, with a search for lower electronic states (30 atoms): 23 s on one H100.", "r²SCAN+rVV10 single point of the bulk crystal in our DFT code, with a search for lower electronic states (8 atoms): 4 s on 16 vCPUs (AMD EPYC).", "rev-vdW-DF2 single point of the bulk crystal in our DFT code, with a search for lower electronic states (8 atoms): 5 s on 16 vCPUs (AMD EPYC).", "RPBE single point of the bulk crystal in our DFT code, with a search for lower electronic states (8 atoms): 4 s on 16 vCPUs (AMD EPYC).", "HSE06-D3(BJ) single point of the bulk crystal in our DFT code, with a search for lower electronic states (8 atoms): 83 s on 16 vCPUs (AMD EPYC).", "ωB97M-V single point of the bulk crystal in our DFT code, with a search for lower electronic states (8 atoms): 22 s on one H200."]}